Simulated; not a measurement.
{"formula": "Sr2ZrF8", "space_group": "I-42m", "property": "refractive index and optical absorption", "method": {"name": "r²SCAN by independent particles, moved to HSE06's gap, without excitons, local fields, phonons or spin–orbit coupling", "program": "dft", "known_error": "In our tests on 54 crystals with direct gaps over 1.2 eV, it missed the refractive index measured below the gap by 3% on average, while Abbe numbers were about a quarter too high, and absorption near the edge was often only half the measured."}, "notes": ["The onsets rest on HSE06's gap, which is too narrow in such halides, and leave out excitons, which lower a real edge and so take back part of that error. In our tests on five, that gap lay from 1.5 eV under the measured edge of absorption to 0.3 above it.", "Coordinates of k are in the reciprocal axes of the conventional cell.", "The remaining notes are on the crystal's structure and ground state.", "The gap of a halide in r²SCAN is typically 25 to 35% too narrow, by our tests."], "structure": {"cell": {"a": 5.42, "c": 11.668}, "sites": [["Sr", "4e", 0, 0, 0.3318], ["Zr", "2a", 0, 0, 0], ["F", "8i", 0.1708, 0.1708, 0.1572], ["F", "8i", 0.2473, 0.2473, 0.4493]], "relaxed_in": "r²SCAN", "starting_structure": "a calculated one, made by putting other elements into a structure from the Materials Project or the Crystallography Open Database and relaxing it with the learned potential PET-OMat"}, "values": {"refractive_index_at_long_wavelengths": 1.48, "electronic_permittivity": 2.18, "refractive_index_at_589_nm": 1.49, "refractive_index_at_589_nm_by_polarisation": {"across c": 1.48, "along c": 1.49}, "birefringence_at_long_wavelengths": 0.0, "birefringence_at_589_nm": 0.0, "abbe_number": 90, "onset_of_direct_absorption_at_1_per_μm_eV": 8.96, "onset_above_band_gap_eV": 0.15, "onset_of_direct_absorption_at_10_per_μm_eV": 9.59, "direct_absorption_at_589_nm_per_μm": 0, "efficiency_of_an_ideal_solar_cell_0.5_μm_thick_by_direct_absorption_percent": 0.0}, "ground_state": {"method": "r²SCAN", "program": "dft", "energy_above_hull_meV_per_atom": 62, "magnetic_order": "none"}, "notes_on_the_results": {"notes": ["Every transition is moved up by 1.57 eV, which makes the least direct gap 8.94 eV, as in HSE06. The band gap in HSE06 is 8.81 eV, and without phonons nothing is absorbed between the two.", "The transition across r²SCAN's least direct gap, at the zone-boundary point k = (0, 0, 1), is weak: its Kane energy 2|p|²/m is 0.07 eV, as a mean over polarisations (0.10 across c and 0.02 along c). That is summed over the 3 transitions within about 0.03 eV of the lowest. The first transition at that point whose mean Kane energy is 1 eV or more lies 1.17 eV higher.", "Some polarisation reaches 1 per μm at 8.95 eV, and at 9.20 eV all of them do, a spread of 0.24 eV. By axis, it is first reached at 8.95 eV across c and 9.16 eV along c. In between, the strongest absorption falls back to 0.85 per μm, at 9.14 eV.", "Up to 16 eV, the mean ε₂, smoothed by 0.1 eV, has peaks of 1.8 at 10.3 eV, 3.4 at 11.3 eV and 2.9 at 13.8 eV."]}, "run_times": {"this_property": ["HSE06 single point with band energies (11 atoms, 32 k-points, bands at 4 k-points): 14 s on 16 vCPUs (AMD EPYC).", "r²SCAN single point with independent-particle optics (11 atoms, 5×5×5 k-mesh, 101 bands, k·p interpolation between the k-points): 45 s on 4 vCPUs (AMD EPYC).", "r²SCAN single point with independent-particle optics (11 atoms, 5×5×5 k-mesh, 1 k-point for the optics, 42 empty bands): 14 s on 4 vCPUs (AMD EPYC).", "Together these used 7.7 vCPU-minutes."]}}